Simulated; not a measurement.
{"material": "amorphous Si₅₆Al₁₇Ge₁₆Zr₁₁ oxide", "family": "silicate glasses and oxynitrides", "design": {"base": "Si", "second": "Al", "second_percent": 17, "third": "Ge", "third_percent": 16, "fourth": "Zr", "fourth_percent": 11, "nitrogen": 0}, "nominal_atomic_percent": {"Al": 5.83, "Ge": 5.49, "O": 65.69, "Si": 19.21, "Zr": 3.77}, "method": "One cell of this glass, which learned potentials quenched from the melt and DFT then relaxed. One cell's values scatter about the glass's. Springs kept the hot anions from pairing. So fast a quench leaves more disorder than a real glass has, and the composition may really crystallise or unmix. VASP then calculated the cells in r²SCAN+rVV10 at one k-point, without spin. A learned potential proposes how the ions follow a strain or a field, and directions in which it slides are pinned. That can leave one cell's modulus a fifth too high. The moduli are Voigt's averages, an upper bound. Neighbours are counted within 1.32 times the cation's usual distance to its three nearest anions, and their means are over the cations. The mean bond length averages each kind of bond's median. The formation energy is from the elements' crystals and molecules, with no correction. The electrons' responses are plain r²SCAN's. The spectrum is of independent electrons on a finer mesh, with the empty bands raised by HSE06's shift. Tauc's line is fitted where α is 30,000 to 200,000 per cm, and no gap is given where it ends well below the cells' lowest transitions. The index is at 633 nm, from ε∞ in a finite field, with that spectrum's dispersion.", "check_against_measurements": {"summary": "Against measurements on dense films and bulk glasses of oxides and oxynitrides, this method's mean error, and its root-mean-square error in a change, were: density 1% low and 5% (45 cases); Young's modulus 18% low and 21% (29 cases); index 1% high and 3% (34 cases); dielectric constant κ 3% low and 37% (76 cases); Tauc gap 13% low and 23% (31 cases, and 1 with no value). Over amorphous materials of all sorts, they were 1% high and 2% for 50 bond lengths, and 1% high and 13% for 53 coordination numbers. No formation energy or thermal conductivity was compared.", "properties": {"density": {"bar": "met", "least_change_taken_as_resolved": "12%"}, "Young's modulus": {"bar": "missed, with an error in a change of 21% (23% among films), against a bar of 11% and 64% for predicting no change", "least_change_taken_as_resolved": "26%"}, "refractive index": {"bar": "missed, with an error in a change of 4.1% among films, against a bar of 3.5% and 19% for predicting no change", "least_change_taken_as_resolved": "7%"}, "dielectric constant κ": {"bar": "missed, with an error in a change of 37% (45% among films), against a bar of 15% and 90% for predicting no change", "least_change_taken_as_resolved": "57%"}, "Tauc gap": {"bar": "missed, with an error in a change of 23%, against a bar of 9% and 39% for predicting no change", "least_change_taken_as_resolved": "26%"}, "mean bond length": {"bar": "missed, with an error in a change of 2.7% among films, against a bar of 2% and 22% for predicting no change", "least_change_taken_as_resolved": "4%"}, "mean coordination number": {"bar": "missed, with an error in a change of 13% (15% among films), against a bar of 10% and 69% for predicting no change", "least_change_taken_as_resolved": "17%"}}}, "atoms_in_the_cell": {"Al": 6, "Ge": 6, "O": 65, "Si": 19, "Zr": 3}, "density_g_per_cm3": 2.975, "youngs_modulus_gpa": 85.644, "mean_coordination": 4.176, "mean_bond_length_angstrom": 1.724, "formation_energy_ev_per_atom": -2.807, "static_dielectric_constant": 6.426, "refractive_index": 1.602, "tauc_gap_ev": 5.852, "bulk_modulus_gpa": 56.054, "shear_modulus_gpa": 34.386, "electronic_dielectric_constant": 2.525, "hse06_gap_between_levels_at_gamma_ev": 5.654, "failures": [], "structure_from_the_learned_potential": {"cubic_cell_side_angstrom": 11.126, "positions_angstrom": {"Al": [[5.132, 4.957, 3.638], [9.015, 9.058, 10.875], [7.529, 6.715, 1.202], [3.017, 4.029, 5.401], [4.088, 8.447, 4.926], [7.243, 4.919, 8.045]], "Ge": [[0.878, 10.872, 7.751], [9.006, 0.021, 4.777], [11.035, 9.878, 3.047], [6.489, 10.774, 10.237], [6.6, 10.228, 7.694], [2.963, 6.759, 2.382]], "O": [[9.901, 10.497, 0.027], [8.97, 5.359, 5.843], [0.289, 0.11, 2.052], [8.574, 3.488, 4.116], [9.552, 8.528, 9.154], [5.812, 9.127, 4.38], [0.013, 6.532, 8.866], [4.245, 5.278, 10.276], [6.464, 4.133, 9.347], [9.625, 9.662, 4.062], [10.571, 1.953, 0.452], [9.0, 7.465, 0.525], [5.235, 3.225, 0.338], [10.271, 4.221, 10.219], [1.754, 4.816, 9.553], [8.292, 6.25, 8.571], [4.245, 7.463, 6.296], [0.853, 8.563, 10.328], [1.094, 0.199, 6.058], [10.632, 6.606, 4.364], [9.58, 7.682, 6.697], [6.207, 5.891, 7.099], [2.012, 5.495, 5.224], [0.579, 9.127, 7.782], [1.988, 2.863, 6.123], [3.335, 8.016, 3.46], [2.339, 0.945, 4.013], [5.938, 10.912, 6.273], [10.225, 1.094, 4.217], [1.256, 0.333, 10.779], [3.412, 9.976, 5.454], [3.902, 1.523, 1.852], [3.615, 5.334, 7.703], [3.751, 3.116, 3.986], [7.534, 0.245, 8.764], [8.604, 3.381, 1.262], [3.72, 1.216, 10.414], [6.46, 4.099, 2.888], [10.737, 0.788, 8.31], [10.979, 8.522, 1.985], [6.947, 7.987, 2.22], [7.343, 8.665, 7.611], [2.853, 7.274, 9.359], [8.607, 5.654, 2.359], [3.184, 9.698, 10.594], [2.414, 0.024, 8.485], [4.929, 0.631, 4.021], [7.336, 9.412, 10.808], [8.68, 2.333, 9.802], [8.11, 7.577, 4.575], [5.371, 10.21, 8.977], [3.907, 5.35, 2.449], [7.423, 0.104, 4.029], [0.246, 4.025, 3.993], [1.249, 9.621, 4.096], [4.572, 4.845, 5.429], [6.018, 0.723, 0.364], [2.745, 7.494, 0.836], [10.046, 2.842, 6.289], [5.758, 6.565, 4.09], [7.828, 3.443, 7.01], [8.68, 0.196, 6.479], [6.517, 5.632, 0.391], [1.268, 6.145, 2.762], [0.335, 6.036, 0.332]], "Si": [[8.034, 4.091, 2.646], [3.122, 5.659, 9.213], [9.31, 6.848, 5.342], [4.707, 5.984, 6.639], [5.66, 4.58, 10.653], [2.114, 10.684, 4.915], [6.712, 7.775, 3.769], [4.714, 1.731, 0.463], [0.292, 5.353, 10.004], [3.772, 1.606, 3.452], [8.579, 7.693, 7.998], [0.079, 8.148, 8.973], [11.024, 0.408, 0.508], [2.458, 8.25, 10.599], [9.484, 3.002, 11.03], [0.807, 5.529, 4.217], [6.02, 10.788, 4.662], [8.808, 3.772, 5.706], [2.669, 0.038, 10.091]], "Zr": [[8.986, 1.644, 7.954], [10.461, 6.696, 1.84], [0.492, 2.314, 5.02]]}}, "structure_relaxed_by_dft": {"cubic_cell_side_angstrom": 11.092, "positions_angstrom": {"Al": [[5.106, 4.922, 3.628], [8.989, 9.032, 10.844], [7.506, 6.713, 1.208], [3.003, 4.016, 5.4], [4.068, 8.432, 4.932], [7.235, 4.899, 8.032]], "Ge": [[0.873, 10.845, 7.727], [8.972, 11.09, 4.768], [11.001, 9.844, 3.025], [6.455, 10.718, 10.211], [6.579, 10.207, 7.659], [2.967, 6.742, 2.37]], "O": [[9.864, 10.475, 0.031], [8.98, 5.341, 5.841], [0.314, 0.113, 2.038], [8.558, 3.477, 4.11], [9.521, 8.512, 9.129], [5.785, 9.099, 4.385], [0.017, 6.514, 8.821], [4.219, 5.259, 10.269], [6.438, 4.132, 9.33], [9.589, 9.605, 4.044], [10.554, 1.964, 0.448], [8.98, 7.435, 0.52], [5.233, 3.215, 0.36], [10.225, 4.211, 10.167], [1.746, 4.783, 9.502], [8.273, 6.23, 8.565], [4.245, 7.439, 6.29], [0.855, 8.55, 10.288], [1.066, 0.208, 6.031], [10.605, 6.607, 4.354], [9.56, 7.672, 6.69], [6.222, 5.863, 7.054], [2.015, 5.496, 5.226], [0.578, 9.098, 7.736], [1.964, 2.858, 6.116], [3.34, 7.995, 3.456], [2.309, 0.939, 3.995], [5.903, 10.913, 6.25], [10.186, 1.075, 4.196], [1.258, 0.332, 10.717], [3.391, 9.955, 5.459], [3.852, 1.521, 1.828], [3.63, 5.299, 7.685], [3.72, 3.111, 3.973], [7.51, 0.239, 8.753], [8.584, 3.381, 1.262], [3.723, 1.236, 10.352], [6.431, 4.054, 2.896], [10.699, 0.78, 8.309], [10.963, 8.489, 1.957], [6.934, 7.994, 2.219], [7.306, 8.633, 7.581], [2.846, 7.246, 9.321], [8.566, 5.647, 2.369], [3.195, 9.681, 10.553], [2.427, 0.03, 8.43], [4.895, 0.626, 3.983], [7.304, 9.355, 10.777], [8.628, 2.322, 9.781], [8.069, 7.551, 4.587], [5.337, 10.174, 8.938], [3.897, 5.32, 2.426], [7.394, 0.11, 4.005], [0.245, 4.03, 3.973], [1.241, 9.572, 4.087], [4.562, 4.823, 5.409], [5.988, 0.7, 0.382], [2.754, 7.489, 0.831], [10.023, 2.813, 6.275], [5.741, 6.529, 4.058], [7.807, 3.432, 7.0], [8.638, 0.156, 6.474], [6.488, 5.628, 0.413], [1.277, 6.139, 2.755], [0.353, 6.012, 0.322]], "Si": [[8.004, 4.076, 2.646], [3.114, 5.631, 9.186], [9.287, 6.838, 5.335], [4.713, 5.959, 6.619], [5.639, 4.571, 10.641], [2.09, 10.647, 4.905], [6.683, 7.755, 3.765], [4.697, 1.725, 0.46], [0.288, 5.332, 9.957], [3.737, 1.604, 3.427], [8.548, 7.676, 7.983], [0.08, 8.129, 8.934], [11.002, 0.415, 0.494], [2.461, 8.236, 10.556], [9.45, 2.997, 10.992], [0.812, 5.533, 4.212], [5.989, 10.765, 4.64], [8.794, 3.757, 5.699], [2.679, 0.05, 10.035]], "Zr": [[8.953, 1.626, 7.94], [10.436, 6.663, 1.832], [0.493, 2.301, 4.981]]}}, "run_times": ["melt and quench on the learned potential PET-MAD-S 1.6 (with VASP's single points, to correct its pressure), 6 runs (99 to 102 atoms): 3,440 to 6,379 s each on 4 vCPUs (AMD EPYC, Intel Xeon).", "r²SCAN+rVV10 relaxation in VASP, 6 runs (99 to 102 atoms): 434 to 1,296 s each on 16 vCPUs (AMD EPYC, Intel Xeon).", "r²SCAN response to a field in VASP, 4 runs (99 to 102 atoms): 1,174 to 2,251 s each on 16 vCPUs (AMD EPYC).", "r²SCAN+rVV10 force constants in VASP, 4 runs (99 to 102 atoms): 820 to 1,528 s each on 16 vCPUs (AMD EPYC, Intel Xeon).", "r²SCAN+rVV10 elastic constants in VASP, 6 runs (99 to 102 atoms): 1,256 to 2,011 s each on 16 vCPUs (AMD EPYC, Intel Xeon).", "HSE06 levels in VASP, 4 runs (99 to 102 atoms): 132 to 211 s each on 16 vCPUs (AMD EPYC).", "r²SCAN optical spectrum in VASP, 4 runs (99 to 102 atoms): 541 to 826 s each on 16 vCPUs (AMD EPYC, Intel Xeon).", "r²SCAN response to a field in VASP (again, by damped steps, as the Born charges had missed their sum rule) (99 atoms): 1,652 s on 16 vCPUs (AMD EPYC)."]}